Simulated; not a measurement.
{"material": "ErH₂ on AlN(0001)", "family": "contacts to nitride semiconductors", "design": {"semiconductor": "AlN", "face": "(0001)", "contact": "ErH2"}, "name": "ErH₂ on AlN(0001)", "semiconductor": "AlN", "semiconductor_face": "(0001)", "contact": "ErH2", "contact_structure": "relaxed from COD 9009012", "contact_space_group": "Fm-3m", "spin": "none, so any magnetic order is left out", "terminating_element": null, "segregated_element": null, "method": "Periodic cells of alternating semiconductor and contact, each with two interfaces and its own orientation of the contact, which takes the strain. The learned potential PET-MAD chose each cell's endings and arrangement. Our DFT code then relaxed all but the semiconductor's middle in r²SCAN (PAW, 480 eV). A barrier joins r²SCAN's Fermi level to the bulk's HSE06 band edges through the electrostatic potential in that middle, with spin–orbit coupling in the valence edge. It is the named face's, and the interface energy is the mean of that face's and the opposite one's. The interface energy is against the bulk semiconductor and the strained contact, whose strain energy is the learned potential's, at the chemical potentials given, which are in the middle of any range that is left free, and against the pure element for any added atoms. That with no reservoir has each cell at the potentials that favour it least, of those that the two crystals allow. A relaxation has settled once its forces are under 0.12 eV/Å and the next step promises under 0.03 eV, or once they are under 0.35 eV/Å and two steps have gained under 0.03 eV.", "check_against_measurements": {"summary": "This method failed its comparison with measurements on such contacts. Against published electron barriers of 13 contacts on GaN and AlN, it was 1.16 eV off (root mean square), though studies of n-type and p-type layers differ by more than that among themselves. Within one study, the difference between two contacts was 1.00 eV off, which is worse than the 0.42 eV of predicting none. AlGaN₂, BN, most compounds and interface energies are unchecked. That comparison came before the search was made to favour stoichiometric faces, and a rerun of most of its cases was still worse than predicting none. The calculated gaps of GaN and AlN are 3.15 and 5.61 eV, against a measured 3.43 (Liu et al., MRS Proceedings) and 6.02 (Physical Review B 82, 075208, 2010). So these values are this method's, and aren't known to be a real contact's.", "properties": {}}, "known_limit": "Where our DFT code holds a lanthanide's 4f shell in the core, it uses pslibrary's PAW files with an added f projector. That projector was set by agreement with VASP, so a repeat in VASP isn't wholly independent.", "notes": ["on this polar face the barrier is rough, as the potential's slope in the semiconductor's middle is followed in a straight line to the face", "the 4f electrons of Er are held in the core, as for a trivalent atom", "every interface is clean and at 0 K; the search lets the outer 3 to 4 Å of each crystal mix, which for a reactive metal can take up most or all of the contact, as that may be only 11 Å thick", "the search is short and can miss the lowest arrangement, and the barriers have no image lowering or band bending", "the k-mesh is shifted to leave out the zone's centre, so states at a band's very edge aren't sampled; a negative barrier means that the Fermi level lies in the band, and its size is rough", "VASP supplied the band edges' small steps from the k-mesh to the true extrema, and the spin–orbit shift", "the learned potential was given Y in place of Er", "in choosing the cells, any more or less N than a stoichiometric face has was priced at whichever end of the semiconductor's range of chemical potentials favours it least", "the search could add or remove outer atoms, so the element that meets the contact needn't be the one that usually ends this face"], "caution": "Some of these results are doubtful; see the notes after them.", "electron_barrier_eV": 1.11, "hole_barrier_eV": 4.5, "hse06_band_gap_eV": 5.61, "interface_energy_J_per_m2": 1.82, "interface_energy_with_no_reservoir_J_per_m2": 2.15, "values_are": "means over the cells", "cells_without_a_result": 0, "barrier_standard_error_eV": 0.25, "barrier_standard_error_is": "from these cells' scatter", "chemical_potentials_against_the_elements_eV": {"Al": -1.63, "N": -1.63, "Er": -1.21, "H": -0.61}, "cells": [{"contact_face": "(100)", "contact_strains_percent": [5.5, 1.5], "area_angstrom2": 41.8, "formula": "H32Al45Er15N45", "electron_barrier_eV": 1.36, "hole_barrier_eV": 4.25, "interface_energy_J_per_m2": 1.63, "rough_electron_barrier_at_the_opposite_face_eV": 1.89, "k_mesh": [6, 4, 1], "largest_force_eV_per_angstrom": 0.092, "relaxation_settled": true, "thickest_mixed_layer_angstrom": 0.0, "contact_atoms": 47, "contact_atoms_over_3.6_angstrom_from_the_semiconductors": 28, "structure_from_the_learned_potential": {"lattice_angstrom": [[0.0, 5.38, 0.0], [-7.765, -2.69, 0.0], [-2.574, -0.905, 35.63]], "species": ["H", "H", "H", "H", "H", "H", "H", "H", "Er", "Er", "Er", "N", "N", "N", "N", "N", "Al", "Al", "Al", "Al", "Al", "N", "N", "N", "N", "N", "Al", "Al", "Al", "Al", "Al", "N", "N", "N", "N", "N", "Al", "Al", "Al", "Al", "Al", "N", "N", "N", "N", "N", "Al", "Al", "Al", "Al", "Al", "N", "N", "N", "N", "N", "Al", "Al", "Al", "Al", "Al", "N", "N", "N", "N", "N", "Al", "Al", "Al", "Al", "Al", "N", "N", "N", "N", "N", "Al", "Al", "Al", "Al", "Al", "N", "N", "N", "N", "N", "Al", "Al", "Al", "Al", "Al", "N", "N", "N", "N", "N", "Al", "Al", "Al", "Al", "Al", "H", "H", "H", "H", "H", "H", "Er", "Er", "Er", "H", "H", "H", "H", "H", "H", "Er", "Er", "Er", "H", "H", "H", "H", "H", "H", "Er", "Er", "Er", "H", "H", "H", "H", "H", "H", "Er", "Er", "Er"], "cartesian_positions_angstrom": [[-1.66, 0.948, -14.904], [-2.989, -0.124, -13.529], [-0.134, 5.277, -13.552], [-0.256, 2.401, -13.451], [-2.863, 2.415, -13.43], [-5.458, 2.467, -13.391], [-5.422, -0.217, -13.39], [-1.531, 4.128, -12.537], [-3.968, 3.802, -12.207], [-6.932, 1.108, -12.212], [-1.556, 0.958, -12.163], [-3.108, -0.033, -10.423], [-0.002, 5.346, -10.424], [-1.553, 2.576, -10.382], [-4.668, 2.767, -10.264], [-6.204, 0.075, -10.272], [-1.555, 4.396, -9.74], [-3.144, 1.772, -9.683], [-7.728, -0.918, -9.684], [-4.686, -0.82, -9.585], [-6.186, 1.868, -9.59], [-1.553, 4.468, -7.84], [-3.111, 1.78, -7.801], [-7.758, -0.91, -7.802], [-6.216, 1.81, -7.743], [-4.655, -0.878, -7.74], [-1.553, 2.681, -7.19], [-3.088, -0.003, -7.161], [-0.018, -0.003, -7.162], [-6.223, 0.005, -7.147], [-4.648, 2.694, -7.148], [-6.218, -0.001, -5.273], [-3.098, -0.001, -5.282], [-4.653, 2.689, -5.274], [-0.008, -0.002, -5.283], [-1.553, 2.689, -5.3], [-0.005, 1.792, -4.67], [-4.658, -0.895, -4.67], [-6.213, 1.795, -4.67], [-1.553, 4.478, -4.668], [-3.101, 1.792, -4.67], [0.0, 1.793, -2.781], [-4.659, -0.897, -2.781], [-6.212, 1.793, -2.781], [-1.553, 4.483, -2.781], [-3.106, 1.793, -2.781], [-6.212, 0.0, -2.193], [-3.106, 0.0, -2.193], [-4.659, 2.69, -2.193], [0.0, 0.0, -2.193], [-1.553, 2.69, -2.193], [-6.212, 0.0, -0.294], [-3.106, 0.0, -0.294], [-4.659, 2.69, -0.294], [0.0, 0.0, -0.294], [-1.553, 2.69, -0.294], [0.0, 1.793, 0.294], [-4.659, -0.897, 0.294], [-6.212, 1.793, 0.294], [-1.553, 4.483, 0.294], [-3.106, 1.793, 0.294], [0.0, 1.793, 2.193], [-4.659, -0.897, 2.193], [-6.212, 1.793, 2.193], [-1.553, 4.483, 2.193], [-3.106, 1.793, 2.193], [-6.212, 0.0, 2.781], [-3.106, 0.0, 2.781], [-4.659, 2.69, 2.781], [0.0, 0.0, 2.781], [-1.553, 2.69, 2.781], [-6.214, -0.0, 4.703], [-3.104, 0.0, 4.698], [-4.657, 2.69, 4.703], [-0.001, 0.001, 4.698], [-1.554, 2.692, 4.698], [-0.005, 1.792, 5.253], [-4.656, -0.894, 5.25], [-6.215, 1.796, 5.25], [-1.553, 4.484, 5.253], [-3.101, 1.792, 5.254], [-6.216, 1.798, 7.18], [-4.653, -0.893, 7.18], [-1.553, 4.486, 7.182], [-0.01, 1.792, 7.186], [-3.094, 1.793, 7.187], [-6.217, -0.002, 7.693], [-4.652, 2.688, 7.695], [-0.007, 5.379, 7.728], [-1.552, 2.704, 7.731], [-3.099, -0.0, 7.73], [-6.229, -0.012, 9.625], [-4.641, 2.679, 9.628], [-7.758, 2.686, 9.684], [-3.109, -0.005, 9.688], [-1.553, 2.709, 9.704], [-6.182, 1.764, 10.142], [-4.689, -0.925, 10.147], [-0.001, 1.793, 10.168], [-3.105, 1.793, 10.17], [-1.552, 4.484, 10.338], [-5.758, 1.599, 11.815], [-5.132, -1.085, 11.816], [-2.996, 1.713, 11.89], [-0.114, 1.716, 11.888], [-0.482, 4.301, 11.906], [-2.673, 4.276, 11.913], [-4.091, 0.254, 13.183], [-6.779, 2.949, 13.184], [-1.558, 2.955, 13.189], [-5.43, 1.613, 14.38], [-5.436, -1.077, 14.38], [-0.264, 1.604, 14.43], [-2.851, 1.604, 14.437], [-0.262, 4.298, 14.428], [-2.851, 4.297, 14.437], [-1.56, 0.264, 15.74], [-6.715, 0.261, 15.718], [-4.147, 2.951, 15.73], [-5.422, -1.07, 17.002], [-2.862, 1.606, 17.022], [-0.258, 4.288, 16.987], [-0.253, 1.612, 16.99], [-5.421, 1.598, 17.009], [-2.862, 4.304, 17.016], [-1.538, 2.949, 18.274], [-6.736, 2.947, 18.265], [-4.139, 0.267, 18.359], [-5.441, 1.683, 19.57], [-2.787, 4.251, 19.532], [-0.244, 1.622, 19.577], [-0.249, 4.302, 19.581], [-5.49, -1.151, 19.514], [-2.831, 1.67, 19.586], [-1.53, 0.274, 20.838], [-6.693, 0.269, 20.835], [-4.134, 3.046, 20.87]]}, "structure_relaxed_in_r2scan": {"lattice_angstrom": [[0.0, 5.38, 0.0], [-7.765, -2.69, 0.0], [-2.567, -0.954, 35.243]], "species": ["H", "H", "H", "H", "H", "H", "H", "H", "Er", "Er", "Er", "N", "N", "N", "N", "N", "Al", "Al", "Al", "Al", "Al", "N", "N", "N", "N", "N", "Al", "Al", "Al", "Al", "Al", "N", "N", "N", "N", "N", "Al", "Al", "Al", "Al", "Al", "N", "N", "N", "N", "N", "Al", "Al", "Al", "Al", "Al", "N", "N", "N", "N", "N", "Al", "Al", "Al", "Al", "Al", "N", "N", "N", "N", "N", "Al", "Al", "Al", "Al", "Al", "N", "N", "N", "N", "N", "Al", "Al", "Al", "Al", "Al", "N", "N", "N", "N", "N", "Al", "Al", "Al", "Al", "Al", "N", "N", "N", "N", "N", "Al", "Al", "Al", "Al", "Al", "H", "H", "H", "H", "H", "H", "Er", "Er", "Er", "H", "H", "H", "H", "H", "H", "Er", "Er", "Er", "H", "H", "H", "H", "H", "H", "Er", "Er", "Er", "H", "H", "H", "H", "H", "H", "Er", "Er", "Er"], "cartesian_positions_angstrom": [[-1.592, 1.026, -14.525], [-3.049, -0.025, -13.351], [-0.098, 5.348, -13.373], [-0.252, 2.418, -13.279], [-2.899, 2.423, -13.264], [-5.468, 2.498, -13.255], [-5.453, -0.186, -13.268], [-1.561, 4.175, -12.455], [-3.999, 3.864, -12.204], [-6.935, 1.164, -12.2], [-1.57, 0.977, -12.163], [-3.106, -0.034, -10.359], [-0.004, 5.341, -10.362], [-1.55, 2.577, -10.33], [-4.663, 2.771, -10.217], [-6.205, 0.077, -10.228], [-1.555, 4.394, -9.744], [-3.144, 1.774, -9.688], [-7.726, -0.92, -9.692], [-4.684, -0.822, -9.581], [-6.183, 1.864, -9.588], [-1.553, 4.464, -7.806], [-3.111, 1.779, -7.771], [-7.757, -0.912, -7.773], [-6.215, 1.811, -7.714], [-4.656, -0.877, -7.71], [-1.552, 2.677, -7.202], [-3.086, -0.004, -7.171], [-0.018, -0.004, -7.173], [-6.224, 0.006, -7.16], [-4.647, 2.695, -7.161], [-6.217, -0.0, -5.26], [-3.097, -0.002, -5.268], [-4.654, 2.689, -5.261], [-0.008, -0.002, -5.27], [-1.552, 2.688, -5.286], [-0.005, 1.792, -4.683], [-4.657, -0.895, -4.685], [-6.214, 1.795, -4.684], [-1.552, 4.477, -4.681], [-3.101, 1.792, -4.683], [0.0, 1.793, -2.781], [-4.659, -0.897, -2.781], [-6.212, 1.793, -2.781], [-1.553, 4.483, -2.781], [-3.106, 1.793, -2.781], [-6.212, 0.0, -2.193], [-3.106, 0.0, -2.193], [-4.659, 2.69, -2.193], [0.0, 0.0, -2.193], [-1.553, 2.69, -2.193], [-6.212, 0.0, -0.294], [-3.106, 0.0, -0.294], [-4.659, 2.69, -0.294], [0.0, 0.0, -0.294], [-1.553, 2.69, -0.294], [0.0, 1.793, 0.294], [-4.659, -0.897, 0.294], [-6.212, 1.793, 0.294], [-1.553, 4.483, 0.294], [-3.106, 1.793, 0.294], [0.0, 1.793, 2.193], [-4.659, -0.897, 2.193], [-6.212, 1.793, 2.193], [-1.553, 4.483, 2.193], [-3.106, 1.793, 2.193], [-6.212, 0.0, 2.781], [-3.106, 0.0, 2.781], [-4.659, 2.69, 2.781], [0.0, 0.0, 2.781], [-1.553, 2.69, 2.781], [-6.214, 0.001, 4.688], [-3.105, 0.002, 4.684], [-4.657, 2.691, 4.688], [-0.002, 0.002, 4.684], [-1.553, 2.692, 4.683], [-0.005, 1.794, 5.274], [-4.657, -0.892, 5.269], [-6.215, 1.798, 5.269], [-1.553, 4.484, 5.272], [-3.102, 1.794, 5.274], [-6.216, 1.8, 7.175], [-4.656, -0.89, 7.174], [-1.554, 4.485, 7.176], [-0.01, 1.794, 7.181], [-3.098, 1.794, 7.181], [-6.217, 0.002, 7.741], [-4.654, 2.691, 7.741], [-0.01, 5.379, 7.774], [-1.554, 2.705, 7.778], [-3.098, -0.001, 7.774], [-6.225, -0.008, 9.638], [-4.647, 2.681, 9.638], [-7.769, 2.684, 9.683], [-3.104, -0.006, 9.684], [-1.554, 2.697, 9.697], [-6.196, 1.77, 10.215], [-4.676, -0.92, 10.216], [-0.002, 1.787, 10.22], [-3.105, 1.787, 10.22], [-1.554, 4.466, 10.426], [-5.735, 1.645, 11.845], [-5.138, -1.042, 11.846], [-3.005, 1.674, 11.906], [-0.104, 1.676, 11.907], [-0.415, 4.204, 11.872], [-2.693, 4.203, 11.869], [-4.084, 0.234, 13.248], [-6.786, 2.925, 13.241], [-1.557, 2.96, 13.221], [-5.444, 1.589, 14.353], [-5.432, -1.105, 14.36], [-0.257, 1.604, 14.398], [-2.846, 1.607, 14.408], [-0.266, 4.276, 14.405], [-2.84, 4.271, 14.398], [-1.556, 0.255, 15.673], [-6.722, 0.247, 15.658], [-4.146, 2.937, 15.659], [-5.438, -1.098, 16.915], [-2.85, 1.603, 16.919], [-0.255, 4.282, 16.904], [-0.254, 1.597, 16.916], [-5.436, 1.596, 16.926], [-2.85, 4.282, 16.923], [-1.543, 2.942, 18.142], [-6.738, 2.939, 18.146], [-4.142, 0.252, 18.129], [-5.425, 1.618, 19.373], [-2.831, 4.261, 19.34], [-0.25, 1.614, 19.373], [-0.262, 4.294, 19.373], [-5.451, -1.119, 19.338], [-2.857, 1.621, 19.378], [-1.534, 0.262, 20.594], [-6.735, 0.263, 20.601], [-4.143, 3.015, 20.586]]}}, {"contact_face": "(111)", "contact_strains_percent": [-0.6, -0.6], "area_angstrom2": 33.4, "formula": "H27Al36Er12N36", "electron_barrier_eV": 0.85, "hole_barrier_eV": 4.75, "interface_energy_J_per_m2": 2.01, "rough_electron_barrier_at_the_opposite_face_eV": 2.21, "k_mesh": [6, 6, 1], "largest_force_eV_per_angstrom": 0.341, "relaxation_settled": false, "thickest_mixed_layer_angstrom": 0.0, "contact_atoms": 39, "contact_atoms_over_3.6_angstrom_from_the_semiconductors": 26, "structure_from_the_learned_potential": {"lattice_angstrom": [[6.212, 0.0, 0.0], [-3.106, 5.38, 0.0], [0.624, 0.028, 34.831]], "species": ["H", "H", "H", "H", "H", "H", "H", "H", "Er", "Er", "Er", "N", "N", "N", "N", "Al", "Al", "Al", "Al", "N", "N", "N", "N", "Al", "Al", "Al", "Al", "N", "N", "N", "N", "Al", "Al", "Al", "Al", "N", "N", "N", "N", "Al", "Al", "Al", "Al", "N", "N", "N", "N", "Al", "Al", "Al", "Al", "N", "N", "N", "N", "Al", "Al", "Al", "Al", "N", "N", "N", "N", "Al", "Al", "Al", "Al", "N", "N", "N", "N", "Al", "Al", "Al", "Al", "N", "N", "N", "N", "Al", "Al", "Al", "Al", "H", "H", "H", "H", "H", "Er", "Er", "Er", "H", "H", "H", "H", "H", "H", "Er", "Er", "Er", "H", "H", "H", "H", "H", "H", "H", "H", "Er", "Er", "Er"], "cartesian_positions_angstrom": [[-2.371, 2.638, -20.836], [1.686, 2.675, -14.729], [-1.315, 4.405, -14.61], [4.829, 0.833, -14.566], [3.696, 2.636, -13.142], [0.726, 0.757, -13.114], [0.74, 4.506, -13.165], [-0.373, 2.601, -13.004], [1.671, 2.638, -12.485], [-1.342, 4.375, -12.378], [4.816, 0.874, -12.214], [3.098, -0.005, -10.403], [-1.541, 2.692, -10.374], [3.098, 5.376, -10.377], [1.565, 2.684, -10.244], [1.546, 4.465, -9.672], [3.112, 1.79, -9.674], [0.02, 1.804, -9.662], [-1.569, 4.487, -9.614], [1.55, 4.489, -7.791], [3.116, 1.786, -7.79], [-0.003, 1.788, -7.784], [-1.554, 4.484, -7.766], [1.557, 2.688, -7.178], [4.66, 2.681, -7.158], [6.202, 0.003, -7.156], [3.112, 0.003, -7.156], [-0.001, -0.002, -5.279], [-1.554, 2.688, -5.279], [3.106, -0.001, -5.278], [1.555, 2.689, -5.289], [1.552, 4.48, -4.669], [3.105, 1.793, -4.669], [-1.553, 4.482, -4.668], [0.002, 1.794, -4.67], [1.553, 4.483, -2.781], [3.106, 1.793, -2.781], [-1.553, 4.483, -2.781], [0.0, 1.793, -2.781], [0.0, 0.0, -2.193], [-1.553, 2.69, -2.193], [3.106, 0.0, -2.193], [1.553, 2.69, -2.193], [0.0, 0.0, -0.294], [-1.553, 2.69, -0.294], [3.106, 0.0, -0.294], [1.553, 2.69, -0.294], [1.553, 4.483, 0.294], [3.106, 1.793, 0.294], [-1.553, 4.483, 0.294], [0.0, 1.793, 0.294], [1.553, 4.483, 2.193], [3.106, 1.793, 2.193], [-1.553, 4.483, 2.193], [0.0, 1.793, 2.193], [0.0, 0.0, 2.781], [-1.553, 2.69, 2.781], [3.106, 0.0, 2.781], [1.553, 2.69, 2.781], [-0.004, -0.001, 4.7], [-1.554, 2.687, 4.707], [3.106, -0.006, 4.702], [1.555, 2.69, 4.701], [1.554, 4.481, 5.254], [3.103, 1.788, 5.25], [-1.558, 4.484, 5.25], [0.005, 1.794, 5.249], [-1.567, 4.49, 7.18], [3.104, 1.775, 7.184], [0.015, 1.8, 7.182], [1.552, 4.482, 7.193], [4.659, 2.691, 7.685], [-0.01, 5.363, 7.72], [6.205, 0.012, 7.721], [1.569, 2.691, 7.716], [4.659, 2.689, 9.592], [6.188, 0.034, 9.697], [-0.025, 5.34, 9.689], [1.598, 2.694, 9.702], [-1.602, 4.452, 10.184], [-0.0, 1.848, 10.158], [3.159, 1.761, 10.149], [1.546, 4.487, 10.212], [-2.002, 4.147, 11.81], [-0.063, 2.314, 11.808], [3.537, 1.576, 11.813], [1.485, 4.495, 12.032], [1.419, 0.852, 12.722], [5.514, 0.927, 13.304], [2.452, 2.662, 13.31], [-0.688, 4.442, 13.483], [3.39, 4.544, 14.115], [0.435, 2.611, 14.114], [3.409, 0.869, 14.105], [5.505, 0.974, 15.488], [2.432, 2.607, 15.485], [1.054, 4.462, 15.248], [0.314, 2.718, 16.399], [3.345, 4.491, 16.372], [3.384, 0.825, 16.383], [-0.218, 4.472, 17.628], [1.308, 0.897, 17.22], [4.413, 2.674, 17.112], [-1.073, 0.35, 17.561], [2.042, 3.251, 17.572], [0.243, 2.58, 18.713], [3.495, 4.458, 18.679], [3.334, 0.97, 18.683], [1.334, 4.493, 19.289], [1.327, 0.839, 19.488], [4.419, 2.659, 19.465]]}, "structure_relaxed_in_r2scan": {"lattice_angstrom": [[6.212, 0.0, 0.0], [-3.106, 5.38, 0.0], [0.311, 0.719, 34.93]], "species": ["H", "H", "H", "H", "H", "H", "H", "H", "Er", "Er", "Er", "N", "N", "N", "N", "Al", "Al", "Al", "Al", "N", "N", "N", "N", "Al", "Al", "Al", "Al", "N", "N", "N", "N", "Al", "Al", "Al", "Al", "N", "N", "N", "N", "Al", "Al", "Al", "Al", "N", "N", "N", "N", "Al", "Al", "Al", "Al", "N", "N", "N", "N", "Al", "Al", "Al", "Al", "N", "N", "N", "N", "Al", "Al", "Al", "Al", "N", "N", "N", "N", "Al", "Al", "Al", "Al", "N", "N", "N", "N", "Al", "Al", "Al", "Al", "H", "H", "H", "H", "H", "Er", "Er", "Er", "H", "H", "H", "H", "H", "H", "Er", "Er", "Er", "H", "H", "H", "H", "H", "H", "H", "H", "Er", "Er", "Er"], "cartesian_positions_angstrom": [[-1.864, 2.002, -21.761], [2.022, 2.036, -14.567], [-1.004, 3.763, -14.522], [5.174, 0.19, -14.524], [4.127, 2.015, -13.036], [1.019, 0.182, -13.01], [1.049, 3.784, -13.04], [0.018, 1.965, -12.125], [2.015, 1.978, -12.372], [-0.952, 3.743, -12.316], [5.128, 0.28, -12.327], [3.101, -0.004, -10.429], [-1.559, 2.752, -10.253], [3.05, 5.379, -10.245], [1.602, 2.666, -10.197], [1.531, 4.44, -9.646], [3.16, 1.788, -9.639], [-0.0, 1.814, -9.706], [-1.602, 4.543, -9.627], [1.532, 4.484, -7.746], [3.123, 1.78, -7.745], [-0.006, 1.803, -7.77], [-1.554, 4.506, -7.743], [1.552, 2.68, -7.19], [4.668, 2.698, -7.176], [6.195, 0.017, -7.182], [3.105, 0.003, -7.144], [-0.006, 0.003, -5.274], [-1.552, 2.696, -5.269], [3.104, 0.001, -5.253], [1.554, 2.69, -5.276], [1.553, 4.481, -4.685], [3.107, 1.798, -4.685], [-1.559, 4.487, -4.684], [0.0, 1.796, -4.688], [1.553, 4.483, -2.781], [3.106, 1.793, -2.781], [-1.553, 4.483, -2.781], [0.0, 1.793, -2.781], [0.0, 0.0, -2.193], [-1.553, 2.69, -2.193], [3.106, 0.0, -2.193], [1.553, 2.69, -2.193], [0.0, 0.0, -0.294], [-1.553, 2.69, -0.294], [3.106, 0.0, -0.294], [1.553, 2.69, -0.294], [1.553, 4.483, 0.294], [3.106, 1.793, 0.294], [-1.553, 4.483, 0.294], [0.0, 1.793, 0.294], [1.553, 4.483, 2.193], [3.106, 1.793, 2.193], [-1.553, 4.483, 2.193], [0.0, 1.793, 2.193], [0.0, 0.0, 2.781], [-1.553, 2.69, 2.781], [3.106, 0.0, 2.781], [1.553, 2.69, 2.781], [-0.004, -0.002, 4.685], [-1.559, 2.69, 4.689], [3.1, 0.002, 4.684], [1.546, 2.688, 4.686], [1.546, 4.483, 5.262], [3.098, 1.793, 5.269], [-1.557, 4.485, 5.266], [-0.006, 1.79, 5.267], [-1.558, 4.489, 7.174], [3.087, 1.794, 7.178], [-0.01, 1.783, 7.175], [1.54, 4.482, 7.165], [4.648, 2.691, 7.735], [-0.004, 5.38, 7.761], [6.196, -0.014, 7.755], [1.532, 2.696, 7.755], [4.646, 2.693, 9.624], [6.194, -0.031, 9.667], [0.0, 5.392, 9.68], [1.514, 2.7, 9.667], [-1.552, 4.473, 10.226], [-0.036, 1.774, 10.2], [3.089, 1.822, 10.203], [1.534, 4.48, 10.29], [-1.507, 4.453, 11.846], [-0.103, 1.702, 11.797], [3.087, 1.95, 11.798], [1.509, 4.473, 12.071], [1.553, 0.899, 13.157], [5.768, 1.078, 13.756], [2.675, 2.551, 13.74], [-0.637, 4.495, 13.774], [3.458, 4.505, 14.357], [0.577, 2.779, 14.374], [3.677, 0.843, 14.37], [5.605, 0.968, 15.901], [2.486, 2.658, 15.902], [1.114, 4.51, 15.716], [0.386, 2.745, 16.716], [3.41, 4.507, 16.708], [3.502, 0.898, 16.708], [-0.233, 4.512, 17.816], [1.389, 0.94, 17.475], [4.478, 2.708, 17.481], [-1.007, 0.389, 17.938], [2.051, 3.343, 17.904], [0.258, 2.628, 18.953], [3.53, 4.504, 18.942], [3.354, 1.018, 18.919], [1.336, 4.524, 19.577], [1.347, 0.904, 19.753], [4.433, 2.703, 19.744]]}}], "notes_on_the_results": {"notes": ["the relaxation of cell 2 stopped before it had settled, so those values aren't a fully relaxed interface's", "the search could add or remove atoms at the chemical potentials given, as if from a reservoir, and the interface energy includes what that gained; had the two crystals been their only source, with pure elements left over, the same cells would give 2.15 J/m², or less if those elements reacted in turn"]}, "run_times": ["structure search with the learned potential PET-MAD, 2 runs (111 to 137 atoms): 757 to 838 s each on 16 vCPUs (AMD EPYC).", "r²SCAN relaxation in our DFT code, 2 runs (111 to 137 atoms): 143 to 456 s each on 16 vCPUs (Intel Xeon).", "r²SCAN single point in our DFT code (137 atoms): 165 s on 16 vCPUs (AMD EPYC).", "r²SCAN single point in our DFT code (111 atoms): 73 s on 16 vCPUs (AMD EPYC)."]}